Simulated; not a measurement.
{"film": "amorphous In–Sn–Zn oxide (In:Sn:Zn = 4:1:1)", "defect": "an oxygen vacancy", "series": "Oxygen vacancies in amorphous In–Sn–Zn oxide (In:Sn:Zn = 4:1:1), from site to site", "method": "Plane-wave PAW DFT in our DFT code, at the one k-point (¼, ¼, ¼) and at the film's own fixed lattice. r²SCAN found the structures, with the middle of a smooth cutoff at 330 eV in the searches and then at 540 eV. HSE06, DD-PBE0 and HISS are single points at those structures, at 510 eV. DD-PBE0 has 1/ε∞ = 0.248 of exact exchange, by the film's calculated ε∞, and HISS is a double range-separated hybrid. An even number of electrons was relaxed without spin, and then tested for a lower magnetic state in r²SCAN, but in the hybrids only at saddles with a narrow gap. \"HSE06, relaxed\" is no single point, but has each structure converged again in HSE06. At each charge DFT relaxed starting structures about the site, and for a full shell that stayed there a learned potential proposed more. The lowest form at the site was taken, which needn't be the lowest in the cell. Where hops were searched, it then settled, step by step, into any lower minimum that it reaches with its electrons kept, either over less than 0.2 eV or, if that minimum is no hop away, by a way no higher than its lowest hop. Values are for the settled form unless they say otherwise. A vacancy lies at that O site of the perfect film which is left over when all O are matched to those by the least movement, so it can move while trapped electrons stay on some of the same metals. An ionised one often settles at another site, and its main level then includes that move. Annealing, which wasn't done, would let an ionised one find lower sites and the glass close up further about it, and so raise its levels. Where no other start held two electrons, some moved metals or an O by 1 to 3 Å to make room for them, and how fast such a form arises is unknown. A formation energy has the Fermi level at the conduction edge, counts O from ½O₂ and H from ½H₂ at rest, and has Kumagai and Oba's correction for a charge's images. A level (q/q′) is the Fermi level at which those charges tie. Levels are counted from the same method's conduction edge in the perfect cell, with its atoms at rest, so a negative one is in the gap and a positive one in the band. That edge is at Γ, from a 2×2×2 mesh. Electrons that spread over more than a quarter of the atoms are the band's, and give no value. Atoms' shares and charges, lengths and harmonic wavenumbers are r²SCAN's. A free energy adds the ideal gas and three modes for each atom that comes or goes, and no other change in the film's vibrations or edges. To see whether the glass itself had relaxed, each full shell's form was undone, with any missing O put back in the best of up to 25 holes. A form one hop away wasn't, and may include such a gain. It's the end of one of the lowest few hops, and others may end lower. A metal counts as bonded to O and to H within 2.65 and 2.45 Å for In, 2.6 and 2.35 Å for Sn and 2.5 and 2.25 Å for Zn. A bond to O is broken or made if it passes that by 0.15 Å on both sides. Coordinates are in Å from the O, the vacant site, the H or the middle of two H.", "film's_making": "The film is modelled by 6 cubic and periodic cells of 150 atoms, with no surface and no hydrogen of their own. They're fully oxidised (In at +3, Sn at +4, Zn at +2), so no cation dopes them, and they have no carriers. A learned potential cooled each from a melt, at 30 K/ps from 1,900 to 700 K, at no pressure. Its cations began mixed at random, and cells so small can't show whether they would separate. r²SCAN relaxed the cells to zero pressure, though a cube keeps a shear stress, mostly of 1 to 2 GPa, and aged them: it put a vacancy (neutral, and +2) or a proton at each O, or a hydride beside each metal atom, relaxed, undid that and relaxed again, and kept forms that were over 0.04 eV lower with no O–O or metal–metal bond. A wider search can still find lower ones. A sputtered or ALD film isn't made so, and its structure may differ.", "known_errors": "A random sample of defects was repeated, across some tens of amorphous oxides of In or Sn with various other cations. At the same structures, 34 r²SCAN levels differed in VASP by 0.03 eV, and 70 formation energies by 0.05 (root mean squares; 2 and 4% of the gap). From each method's conduction edge, 136 levels lay on average 0.53 eV higher in r²SCAN than in the RPA with G₀W₀'s edge, and 0.38 higher in HSE06 (20 and 14% of G₀W₀'s gap). DD-PBE0's and HISS's differed from the RPA's by 2 and 4% of it (root mean squares), though their gaps are 19 and 23% wider. None of those was a one-electron level, or that of a hydroxyl's own search. The following tests are of the same methods in amorphous In–Ga–Zn oxides, and not in this film. At 34 sites r²SCAN's search was repeated with twice the effort and another seed. Of their 60 forms, 49 kept their energy within 0.05 eV. Seven came out lower, by up to 0.4 eV (about 30% of r²SCAN's gap), and four higher, by up to 0.75. Forms in five compositions were relaxed again in cells eight times as large, in r²SCAN at the lower cutoff and with no new search. Some bare vacancies then gave their electrons to the band, and fell by 0.4 to 1.5 eV (30% of r²SCAN's gap or more), so the small cell can hold forms that a film wouldn't. They were all three neutral ones whose filled level lay within 0.3 eV of the conduction edge, three of 13 from there to 0.7, and seven of nine at +1 within 0.6, but none of 13 deeper forms. With electrons kept at the defect, 39 levels moved by 0.05 eV (root mean square; 4% of that gap), and 81 formation energies by 0.06, but 20 others, in which more than five atoms move over 0.5 Å, by 0.18 (15%). Where the ionised vacancy barely stays at its site, how far it settles depends on the search. ", "lab_check": "Nothing that this method gives for defects in this film has been checked against measurements. Against six measured amorphous oxides with Sn or Mg, HSE06's gaps were on average 31% too narrow, and HISS's and DD-PBE0's 12 and 15% off (root mean squares). What follows is of the same method in oxides of In, Ga and Zn alone. We found no measured thermodynamic level or formation energy of this defect in an amorphous film, so those and their trends with composition are unchecked. In crystalline ZnO, each method makes the vacancy deep, with no stable +1 charge, as is observed. Its filled level's depth there was 32% (1.0 eV) less than its absorption peak's energy in HSE06, which misses our bar of 0.8 eV, and 9 to 11% less in DD-PBE0 and HISS. With no bar set, 53 neutral vacancies' filled levels in amorphous InGaZnO₄ were compared with the mean optical depths of states in two sorts of transistor, which were put down to vacancies only by comparison with DFT. On average HSE06's were 17 and 31% too shallow, DD-PBE0's 36 and 13% too deep, and HISS's within 15%. HSE06's gap of amorphous InGaZnO₄ is 21% under measured ones, and DD-PBE0's and HISS's are 8 to 9% over.", "cell": {"atoms": "In40 Sn10 Zn10 O90", "side_Å": 12.44, "film's_density_g/cm³": 6.72}, "site": "cell 4, site 113 (In4), an O that was chosen at random, apart from its cell's others", "that_O_in_the_perfect_film": {"its_metals_(and_how_many_O_each_has)": "In at 2.13 Å (5 O), In at 2.18 Å (6 O), In at 2.21 Å (6 O), In at 2.33 Å (6 O)", "Bader_charge_e": -1.28, "electron's_potential_energy_over_the_mean_at_O_eV": 0.16, "atoms_within_3.5_Å_xyz": "O 0.00 0.00 0.00; In 1.90 -0.97 0.04; In -0.90 0.18 1.98; In 0.62 1.65 -1.34; In -1.72 -1.11 -1.10; O -1.88 -1.62 1.04; O 1.96 -0.02 -1.85; O -1.00 0.58 -2.48; O 0.43 1.76 2.33; O -1.55 2.58 -0.48; O 0.45 -1.42 2.69; O 1.22 -2.91 0.43; O 1.93 2.65 0.20; O 3.03 0.13 1.54; O -2.81 0.95 1.70; Sn -0.52 -2.93 1.74; O -0.64 -2.54 -2.26"}, "cell's_gap_eV": {"r²SCAN": 0.9, "HSE06": 1.91, "DD-PBE0": 2.58, "HISS": 2.82, "HSE06, relaxed": 1.98}, "calculated_static_permittivity_in_the_correction": 15.4, "charges": [{"charge": "+2", "starting_structures": "28, of which 1 went to another place or bonding", "has_settled_at_another_O_site": {"its_metals_(and_how_many_O_each_has)": "Sn at 2.02 Å (6 O), In at 2.21 Å (6 O), In at 2.25 Å (6 O), In at 2.50 Å (6 O)", "Bader_charge_e": -1.29, "electron's_potential_energy_over_the_mean_at_O_eV": -0.02}, "from_the_chosen_site_Å": 2.69, "film's_change": {"furthest_move": "O by 1.51 Å", "move_over_0.5_Å": "1 O and 2 In", "bonds_broken": "4 In–O and 1 Zn–O", "bonds_made": "4 In–O and 1 Zn–O"}, "atoms_within_3.5_Å_xyz": "O 1.29 0.46 -0.57; Sn 1.57 -1.25 0.65; In 0.95 1.78 1.16; In 0.13 0.43 -2.37; O -1.30 -1.03 -1.79; O -0.93 2.34 0.47; O 0.07 -1.71 2.11; In -2.53 1.21 0.89; O 2.34 0.22 1.82; O 0.94 -2.77 -0.57; O -1.80 1.57 -2.20; O -2.31 -0.24 2.33; Zn -1.86 -2.12 1.76", "formation_energy_eV": {"r²SCAN": 1.8, "HSE06": 1.66, "DD-PBE0": 2.27, "HISS": 2.59, "HSE06, relaxed": 1.73}, "of_which_the_images'_correction_in_r²SCAN_eV": 0.37, "a_lower_form_one_hop_away": {"hop": "the vacancy moves", "barrier_in_r²SCAN_eV": 0.44, "formation_energy_eV": {"r²SCAN": 1.56, "HSE06": 1.58, "DD-PBE0": 2.2, "HISS": 2.69, "HSE06, relaxed": 1.68}}, "formation_energy_at_the_chosen_site,_before_it_settles_eV": {"r²SCAN": 1.77, "HSE06": 1.65, "DD-PBE0": 2.26, "HISS": 2.59, "HSE06, relaxed": 1.71}, "to_add_for_a_free_energy_eV": {"for its O, against 0.2 bar of O₂": {"100 °C": -0.39}}}, {"charge": "+1", "starting_structures": "1, of which 1 gave electrons to the conduction band", "no_form": "r²SCAN found none here, and the hybrids weren't tried."}, {"charge": "0", "starting_structures": "61, of which 55 gave electrons to the conduction band and 6 went to another place or bonding", "no_form": "r²SCAN found none here, and the hybrids weren't tried."}], "level_(+2/0)_from_the_conduction_edge_eV": "None was found: in r²SCAN no starting structure held further electrons at the defect while that stayed at its site, so there it's a shallow donor.", "note_on_the_runs": "A run of rough relaxations has up to four, with the time of all and the steps of the longest.", "run_times": ["rough r²SCAN relaxations of a search, in our DFT code, 35 runs (149 to 150 atoms): 55 to 1,671 s each on 4 vCPUs (AMD EPYC, AMD EPYC 9755, Intel Xeon).", "relaxations with a learned potential, and not DFT (149 atoms): 6 s on one shared H100.", "r²SCAN relaxation and single point, in our DFT code, 3 runs (149 to 150 atoms): 178 to 309 s each on 8 vCPUs (AMD EPYC 9755, Intel Xeon).", "single points in HSE06, DD-PBE0, HISS, with the search for lower states, in our DFT code, 3 runs (149 to 150 atoms): 36 to 80 s each on one H100.", "HSE06 relaxation and single point, in our DFT code, 3 runs (149 to 150 atoms): 21 to 24 s each on one H100.", "the molecule O₂ in each method, in our DFT code (2 atoms): 44 s on one H200.", "r²SCAN force constants by finite differences, in our DFT code (150 atoms): 291 s on 8 vCPUs (AMD EPYC 9755).", "single points in r²SCAN, HSE06, DD-PBE0, HISS, with the search for lower states, in our DFT code (150 atoms): 99 s on one H100.", "single points in HSE06, with the search for lower states, in our DFT code (150 atoms): 33 s on one H100."]}